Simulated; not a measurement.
{"formula": "Sc2Co3Si", "space_group": "R-3m", "property": "relaxed structure and formation energy", "method": {"name": "r²SCAN", "program": "dft", "known_error": "On magnetic metals in our tests, it missed measured formation enthalpies by 0.08 eV per atom and volumes by 2% on average. Its competing phases and elements may have used any of our builds. Put on one zero, their energies agreed within 0.13 meV per atom in nine of ten, but about one magnetic run in fifty ended in another state."}, "notes": ["A learned potential took the relaxation's first steps, and DFT finished it. No distortion of lower symmetry was looked for, except any that an order of spins or orbitals brings, so the crystal may be unstable against one.", "The hull is built from a list of measured and predicted phases of these elements, in the same method. Most of those were relaxed by a learned potential and then loosely by DFT, which in a few left the potential's cell as it was.", "In our tests the cohesive energies of 22 transition metals missed by 0.4 eV per atom on average, and a compound carries its elements' errors in proportion.", "The states at the Fermi level are averaged over about 0.1 eV.", "The formation energy is relative to hcp Sc (ferromagnetic in r²SCAN, unlike the real metal; the moments lower that metal by about 40 meV per Sc atom), ferromagnetic fcc Co (lower in r²SCAN than its usual form) and diamond Si.", "r²SCAN puts the magnetic metals Cr, Fe and Co too low in energy beside many of their compounds, so one that has been made can seem unstable, most of all where that element is among its competing phases. In our tests, the formation energies of CoSb, Co₂P, Zr₂Co, HfCo₂, FeGe, FeSi and Cr₃Si lay about 0.1 to 0.2 eV per atom above measured ones, but those of Pt's alloys with Cr or Fe (CrPt₃, FePt, FePt₃ and Fe₃Pt) lay about as far below.", "r²SCAN can give a metal moments that are too large, or that the real one lacks, and can choose the wrong order."], "structure": {"cell": {"a": 4.948, "c": 11.641}, "sites": [["Sc", "6c", 0, 0, 0.3775], ["Co", "9d", 0.5, 0, 0.5], ["Si", "3a", 0, 0, 0]], "relaxed_in": "r²SCAN", "before_relaxation": {"source": "a guess, made by putting other elements into a known structure and scaling its cell", "space_group": "R-3m", "cell": {"a": 5.114, "c": 11.255}, "sites": [["Sc", "6c", 0, 0, 0.3732], ["Co", "9d", 0.5, 0, 0.5], ["Si", "3a", 0, 0, 0]]}}, "values": {"formation_energy_eV_per_atom": -0.493, "energy_above_hull_meV_per_atom": 37, "cohesive_energy_eV_per_atom": 4.98, "band_gap_eV": 0.0, "states_at_fermi_level_per_eV_per_atom": 0.53, "unenhanced_sommerfeld_coefficient_mJ_per_K2_per_mol_of_atoms": 1.26, "density_g_per_cm3": 5.95, "volume_Å3_per_atom": 13.71, "magnetic_order": "ferromagnetic", "kind_of_order_is_decided_in_this_method": true, "net_moment_μB_per_formula_unit": 2.64, "dimensions_of_bonding": 3, "is_polar": false, "nearest_neighbours_Å": {"Co–Si": 2.41, "Sc–Co": 2.84}, "neighbours": {"Sc": "9 Co (3 at 2.84 and 6 at 2.86 Å), 4 Sc (1 at 2.85 and 3 at 3.04 Å) and 3 Si at 2.90 Å", "Co": "2 Si at 2.41 Å, 4 Co at 2.47 Å and 6 Sc (2 at 2.84 and 4 at 2.86 Å) [icosahedron]", "Si": "6 Co at 2.41 Å and 6 Sc at 2.90 Å [icosahedron]"}, "lowest_mixture_of_other_formulas": [{"formula": "ScCo2", "space_group": "Fd-3m", "share_of_atoms": 0.5, "formation_energy_eV_per_atom": -0.275, "structure_is_from": "the Materials Project"}, {"formula": "ScCoSi", "space_group": "Pnma", "share_of_atoms": 0.5, "formation_energy_eV_per_atom": -0.785, "structure_is_from": "the Materials Project"}], "energy_above_that_mixture_meV_per_atom": 37}, "measured": ["Measured on Sc2Co3Si (P63/mmc): volume 13.96 Å³/atom (diffraction)."], "notes_on_the_results": {"notes": ["Another structure of this formula, one from the Materials Project in space group P6_3/mmc, lies 22 meV per atom below the crystal. That structure has a formation energy of −0.515 eV per atom and 13.8 Å³ per atom, and is listed with 12 atoms in its primitive cell. On its own mesh of k-points, that structure's gap is zero in r²SCAN. The Materials Project or the COD lists a sample in that space group."]}, "run_times": {"relaxation_and_ground_state": ["The learned potential PET-OMat, first guess at the structure, which DFT may not use (6 atoms): 8 s on 4 vCPUs (AMD EPYC).", "r²SCAN single point, 7 runs: from 7 s (6 atoms, 8×8×8 k-mesh, light settings) to 47 s (6 atoms, 1,568 k-points, spin-polarised) on 4 vCPUs (Intel Xeon), summing to 2.7 min.", "r²SCAN single point, 8 runs (spin-polarised): from 8 s (12 atoms, 256 k-points, light settings) to 48 s (24 atoms, 392 k-points) on 16 vCPUs, summing to 2.3 min.", "r²SCAN relaxation, 7 runs (spin-polarised): from 9 s (6 atoms, 8×8×8 k-mesh, 6 steps) to 71 s (12 atoms, 560 k-points, 4 steps) on 16 vCPUs, summing to 4.7 min.", "r²SCAN single point with band energies (6 atoms, 1,568 k-points, bands at 278 k-points, spin-polarised): 10 s on 16 vCPUs (AMD EPYC).", "Together these used 2.1 vCPU-hours."]}}